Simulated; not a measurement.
{"formula": "Cs4Mo5O15(P2O7)", "space_group": "C222_1", "property": "relaxed structure and formation energy", "method": {"name": "r²SCAN", "program": "dft", "known_error": "On oxides and halides in our tests, it missed measured formation enthalpies by 0.07 eV per atom and volumes by 1% on average. Its competing phases and elements may have used any of our builds. Put on one zero, their energies agreed within 0.13 meV per atom in nine of ten, but about one magnetic run in fifty ended in another state."}, "notes": ["A learned potential took the relaxation's first steps, and DFT finished it. No distortion of lower symmetry was looked for, except any that an order of spins or orbitals brings, so the crystal may be unstable against one.", "The hull is built from a list of measured and predicted phases of these elements, in the same method. Most of those were relaxed by a learned potential and then loosely by DFT, which in a few left the potential's cell as it was.", "In our tests the cohesive energies of 22 transition metals missed by 0.4 eV per atom on average, and a compound carries its elements' errors in proportion.", "A label such as Cs1 counts that element's sites, in the structure's order.", "The formation energy is relative to bcc Cs, bcc Mo, black P (measured enthalpies usually start from red P or else from white P, which lies higher) and O₂ molecules.", "Our list of phases has no other structure of this formula, so none was compared.", "In a wide-gap oxide of Ti, V, Nb, Ta, Mo or W, the gap in r²SCAN is typically 0 to 15% below the measured edge of absorption, by our tests."], "values": {"formation_energy_eV_per_atom": -2.297, "energy_above_hull_meV_per_atom": 0, "cohesive_energy_eV_per_atom": 5.33, "band_gap_eV": 3.67, "gap_is_direct": false, "least_direct_gap_eV": 3.68, "density_g_per_cm3": 3.82, "volume_Å3_per_atom": 18.78, "magnetic_order": "none", "dimensions_of_bonding": 3, "is_polar": false, "nearest_neighbours_Å": {"P–O": 1.5, "Mo–O": 1.71, "Cs–O": 2.95}, "neighbours": {"Cs1": "10 O at 3.18 to 3.66 Å [2 more O at 4.15 Å]", "Cs2": "10 O at 3.00 to 3.46 Å [2 more O at 4.08 Å]", "Cs3": "7 O at 2.95 to 3.56 Å [1 more O at 3.79 Å]", "Mo1 and Mo3": "6 O (4 at 1.71 to 1.93 and 2 at 2.26 to 2.38 Å) [MoO₆ octahedron, uneven bonds, angles 70 to 104°]", "Mo2": "5 O (2 at 1.71, 2 at 1.91 and 1 at 2.32 Å) [1 more O at 2.48 Å]", "P": "4 O (1 at 1.50, 2 at 1.53 and 1 at 1.60 Å)", "O1": "2 Mo at 1.91 Å (156° apart) and 2 Cs at 3.46 Å", "O2": "2 P at 1.60 Å (134° apart)", "O3 and O5": "2 Mo at 1.91 to 1.93 Å (124 to 127° apart) and 1 Cs at 3.07 to 3.40 Å", "O4, O8 and O11": "1 Mo at 1.71 to 1.72 Å and 2 Cs at 2.95 to 3.18 Å", "O6": "1 P at 1.53 Å and 2 Mo at 2.29 and 2.38 Å", "O7 and O12": "1 Mo at 1.71 Å and 3 Cs at 3.29 to 3.56 Å", "O9": "1 P at 1.53 Å and 1 Mo at 2.26 Å (P–O–Mo 133°)", "O10": "1 P at 1.50 Å, 1 Mo at 2.32 Å (P–O–Mo 120°) and 2 Cs at 3.00 and 3.66 Å"}, "shortest_distances_of_other_pairs_Å": {"Mo–Mo": 3.39, "Cs–Mo": 3.76}, "lowest_mixture_of_other_formulas": [{"formula": "CsMoO2(PO4)", "space_group": "Fddd", "share_of_atoms": 0.545, "formation_energy_eV_per_atom": -2.33, "structure_is_from": "the Materials Project"}, {"formula": "Cs2Mo3O10", "space_group": "C2/c", "share_of_atoms": 0.455, "formation_energy_eV_per_atom": -2.223, "structure_is_from": "the Materials Project"}], "energy_above_that_mixture_meV_per_atom": -15}, "measured": ["Measured at an unlisted temperature: a = 6.622 Å, b = 20.485 Å and c = 17.748 Å (Wang et al., Chemical Communications, 2012; COD 7108737). The relaxed volume is 3.0% larger. In the measured cell, the relaxed fractional coordinates put every atom within 0.10 Å of its measured place.", "Measured: volume 18.24 Å³/atom (296 K, diffraction)."], "structure": {"cell": {"a": 6.647, "b": 20.632, "c": 18.078}, "sites": [["Cs", "4a", 0.0268, 0, 0], ["Cs", "4b", 0, 0.0892, 0.25], ["Cs", "8c", 0.0167, 0.269, 0.9028], ["Mo", "4b", 0, 0.2714, 0.25], ["Mo", "8c", 0.0095, 0.4773, 0.6468], ["Mo", "8c", 0.0589, 0.3645, 0.0968], ["P", "8c", 0.219, 0.0886, 0.7633], ["O", "4b", 0, 0.5421, 0.25], ["O", "4b", 0, 0.8812, 0.25], ["O", "8c", 0.037, 0.4512, 0.4192], ["O", "8c", 0.1208, 0.3224, 0.4515], ["O", "8c", 0.1467, 0.2976, 0.1641], ["O", "8c", 0.1687, 0.3564, 0.302], ["O", "8c", 0.1745, 0.4208, 0.6133], ["O", "8c", 0.1765, 0.2193, 0.2859], ["O", "8c", 0.1898, 0.4273, 0.1875], ["O", "8c", 0.2022, 0.0292, 0.8109], ["O", "8c", 0.2193, 0.4468, 0.8795], ["O", "8c", 0.2336, 0.1379, 0.5409]], "relaxed_in": "r²SCAN", "before_relaxation": {"source": "a measured one from the Crystallography Open Database", "space_group": "C222_1", "cell": {"a": 6.622, "b": 20.485, "c": 17.748}, "sites": [["Cs", "4a", 0.0295, 0, 0], ["Cs", "4b", 0, 0.0911, 0.25], ["Cs", "8c", 0.0127, 0.2664, 0.9008], ["Mo", "4b", 0, 0.2731, 0.25], ["Mo", "8c", 0.0094, 0.4742, 0.6452], ["Mo", "8c", 0.0565, 0.3668, 0.0947], ["P", "8c", 0.2185, 0.0862, 0.7634], ["O", "4b", 0, 0.5457, 0.25], ["O", "4b", 0, 0.883, 0.25], ["O", "8c", 0.0366, 0.4544, 0.4228], ["O", "8c", 0.1237, 0.3254, 0.4549], ["O", "8c", 0.1459, 0.2987, 0.162], ["O", "8c", 0.1682, 0.3582, 0.3023], ["O", "8c", 0.1741, 0.4182, 0.6112], ["O", "8c", 0.176, 0.2211, 0.2852], ["O", "8c", 0.1924, 0.4298, 0.1863], ["O", "8c", 0.2003, 0.0265, 0.8118], ["O", "8c", 0.2177, 0.4426, 0.8814], ["O", "8c", 0.2384, 0.1364, 0.5379]]}}, "notes_on_the_results": {"notes": ["Through its 6 O, Mo1 shares edges with 2 Mo, and corners with 2 P. Through its 5 O, Mo2 shares corners with 2 Mo (Mo–O–Mo 127 to 156°) and 1 P. Through its 6 O, Mo3 shares an edge with 1 Mo, and corners with 1 Mo (Mo–O–Mo 127°) and 2 P. Through its 4 O, P shares corners with 4 Mo and 1 P (P–O–P 134°). That count leaves out Cs.", "The relaxed crystal is itself among the listed phases, and the Materials Project or the COD lists a sample in its space group.", "No moments survive from a start with parallel spins.", "The band gap is indirect, from Γ to the zone-boundary point k = (0, 1, 0). The least direct gap lies at the zone-boundary point k = (0, 1, 0). Here k is in the reciprocal axes of the conventional cell."]}, "run_times": {"relaxation_and_ground_state": ["The learned potential PET-MAD, first guess at the structure, which DFT may not use (66 atoms): 18 s on 4 vCPUs (Intel Xeon).", "r²SCAN single point, 2 runs (66 atoms): 57 s (12 k-points, spin-polarised) and 68 s (40 k-points) on 16 vCPUs (Intel Xeon).", "r²SCAN relaxation (66 atoms, 12 k-points, 8 steps): 2.2 min on 16 vCPUs (Intel Xeon).", "r²SCAN single point with band energies, 2 runs (66 atoms, 12 k-points): 44 s (bands at 21 k-points) and 52 s (bands at 54 k-points) on 16 vCPUs (AMD EPYC).", "Together these used 96 vCPU-minutes."]}}